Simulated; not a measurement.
{"formula": "Ti5TaC5", "space_group": "C2/m", "property": "Bader charges", "method": {"name": "r²SCAN, with Bader's analysis of the density", "program": "our DFT code", "known_error": "In our tests on over 100 crystals, our DFT code's and VASP's mean charges of an element differed by 0.01 e in the median, and by about 0.3 e at most, in perchlorates, where our DFT code's match a calculation with all the electrons."}, "notes": ["Sites are numbered by element in the order of the structure's list, and are given only where an element's atoms differ by 0.05 e or more.", "A Bader charge is not an oxidation state: in a salt it's usually smaller, and in an alloy it also counts how the atoms share the space.", "Our own script averages the atoms' charges, and gives any maximum of the density on a bond between two like atoms of a non-metal or metalloid to those atoms.", "Electrons between the atoms, as in an electride, count as an atom's unless the density has a maximum there.", "The values leave out spin–orbit coupling."], "structure": {"cell": {"a": 9.733, "b": 4.349, "c": 6.159, "beta": 108.47}, "sites": [["Ti", "2a", 0, 0, 0], ["Ti", "4i", 0.3218, 0, 0.1693], ["Ti", "4i", 0.3289, 0, 0.6536], ["Ta", "2c", 0, 0, 0.5], ["C", "2d", 0, 0.5, 0.5], ["C", "4i", 0.1675, 0, 0.3305], ["C", "4i", 0.1679, 0, 0.8382]], "relaxed_in": "r²SCAN", "starting_structure": "a calculated one from the Alexandria database"}, "values": {"mean_charges_e": {"Ti": 1.55, "Ta": 2.05, "C": -1.96}, "charges_of_unlike_sites_e": {"Ti1": 1.33, "Ti2": 1.63, "Ti3": 1.58}, "mean_basin_volumes_Å3": {"Ti": 9.8, "Ta": 10.6, "C": 12.8}}, "ground_state": {"method": "r²SCAN", "program": "our DFT code", "energy_above_hull_meV_per_atom": 26, "magnetic_order": "none"}, "run_times": {"this_property": ["Our DFT code, r²SCAN single point with Bader charges (11 atoms, 784 k-points): 11 s on 16 vCPUs (AMD EPYC)."]}}